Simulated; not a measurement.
{"formula": "LiCoPO4", "space_group": "Pnma", "property": "orbital make-up of the electronic states", "method": {"name": "r²SCAN+U (U = 2.3 eV on Co), with Löwdin's projections of the states", "program": "our DFT code", "known_error": "In our tests on eleven compounds of Cr to Ni, VASP's U, which acts on other orbitals than our DFT code's, gave the d states 1 to 9 points more of the valence edge, in one made the lowest empty state another band's, and moved the d states' centre up by up to 0.4 eV and the anion's p down by up to 0.6 in the five where those were compared, while another choice of orbitals often changes a share by 10 to 60% of itself."}, "notes": ["Our DFT code projects the states on free atoms' orbitals, made orthogonal by Löwdin's method, and our own script averages over energy, so counts and shares are approximate.", "A shell's centre is the mean energy of the middle 80% of its filled states, over all its element's atoms, and its marks are the means around their 10% and 90% points. Its count includes its share of the bonds, so a formally empty shell has one too.", "What a shell has below the lowest energy that is counted, as in the 2s bands of N, O and F, is left out, so its count can be short.", "Energies are from the valence-band top, and states are counted down to −12 eV. A shell may have gaps between its marks, so its centre is a mean and needn't be a level. Weight in a distant band can pull a mark far out, and the centre too.", "The U lowers the filled states of the shell that it acts on and raises the empty ones, so these figures depend on its size.", "The shares of the highest filled and the lowest empty state are means over any states that are degenerate with them. Those within 0.3 eV can differ, since a flatter band nearby can outweigh that state.", "The rest of the states lies in shells that aren't named, such as most elements' outer s, or in no orbital, as between the atoms. Most metals' empty p shells aren't projected on, so their neighbours' counts and shares take in part of that weight.", "The remaining notes are on the crystal's structure and ground state.", "In our tests on oxides, the gap in r²SCAN with a U missed measured ones by 0.5 eV on average, and was about as often too wide as too narrow.", "r²SCAN+U can choose the wrong magnetic order, or give one to a crystal that really has none."], "caution": "The crystal's structure or ground state is in some doubt; see the notes after the results.", "values": {"filled_shells": {"Co 3d": {"electrons_per_atom": 7.2, "centre_eV": -2.59, "lower_mark_eV": -5.4, "upper_mark_eV": -0.5}, "P 3p": {"electrons_per_atom": 1.1, "centre_eV": -6.15, "lower_mark_eV": -7.1, "upper_mark_eV": -3.5}, "O 2p": {"electrons_per_atom": 5.1, "centre_eV": -3.92, "lower_mark_eV": -7.1, "upper_mark_eV": -1.4}}, "shares_within_0.3_eV_of_the_valence_band_top_percent": {"Co 3d": 67, "O 2p": 32, "the rest": 1}, "shares_within_0.3_eV_of_the_conduction_band_bottom_percent": {"Co 3d": 94, "O 2p": 4, "the rest": 2}, "shares_of_the_highest_filled_state_percent": {"Co 3d": 63, "O 2p": 36, "the rest": 1}, "shares_of_the_lowest_empty_state_percent": {"Co 3d": 95, "O 2p": 2, "the rest": 3}}, "structure": {"cell": {"a": 10.178, "b": 5.926, "c": 4.704}, "sites": [["Li", "4a", 0, 0, 0], ["Co", "4c", 0.2189, 0.25, 0.4796], ["P", "4c", 0.4049, 0.25, 0.916], ["O", "4c", 0.0454, 0.25, 0.7073], ["O", "4c", 0.402, 0.25, 0.2393], ["O", "8d", 0.1662, 0.5441, 0.2781]], "relaxed_in": "r²SCAN+U (U = 2.3 eV on Co)", "starting_structure": "a measured one from the Crystallography Open Database"}, "ground_state": {"method": "r²SCAN+U", "program": "our DFT code", "energy_above_hull_meV_per_atom": 0, "magnetic_order": "antiferromagnetic"}, "notes_on_the_results": {"notes": ["The remaining notes are on the crystal's structure and ground state.", "The electrons with a U may settle in several states, and this is the lowest that a search found in this cell."]}, "run_times": {"this_property": ["Our DFT code, r²SCAN+U single point with density of states (28 atoms, 90 k-points, 720-point k-mesh for the density of states, spin-polarised): 3.2 min on 16 vCPUs (AMD EPYC)."]}}